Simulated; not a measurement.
{"material": "amorphous SiO₂/largely crystalline HfO₂ with an oxide layer of 75% Al and 25% B", "family": "dipole layers between amorphous silica and largely crystalline hafnia", "design": {"dopant": "Al", "codopant": "B", "share": 25}, "added_cations_1e14_per_cm2": {"Al": 5.44, "B": 1.81}, "method": "Learned potentials made this structure. NEP89 quenched the two films, and PET-MAD relaxed them, and then, with every mass set to 25 u, melted the middle of the stack at 5000 K, held it at 3200 K for 4.5 ps, cooled it to 1400 K in 9 ps and then to 100 K, and relaxed it. r²SCAN at 500 eV (PAW, Γ point, dipole correction) then relaxed it for up to 12 steps, towards 0.12 eV/Å. Atoms tagged 0 stayed where the potentials put them, and those tagged 2 moved as one body. The undoped stacks' and crystalline oxides' values were calculated beforehand in the DFT code, with the same PAW files. A threshold shift is the vacuum step of a blank, which is the same stack with a layer of HfO₂, less this stack's.", "check_against_measurements": "This method missed its check: for six elements, differences between mean shifts were 0.32 V off, where 0.25 was allowed and predicting no change gives 0.44. That supports a large change's direction, and not its size. The other quantities are unchecked. Measured with Al alone, in other stacks: +40 mV for each 10¹⁴/cm² (Suarez-Segovia et al., IEEE Electron Device Letters), and +0.12 V for 0.56 nm of its oxide (Zheng et al., IEEE Transactions on Electron Devices, 2022). No measured shift was compared for B.", "limits": "There is no silicon channel, gate metal or fixed charge, and the layer was put at the interface by hand. The potentials have no explicit long-range electrostatics. PET-MAD's energies favour large dipoles more than r²SCAN's do, so it probably exaggerates differences between layers. The slab's free faces can set its gap. The melt's height is fixed by an assumed volume for each oxide, which the added thickness mostly repeats.", "note": "This is one small glass. Its step scatters from glass to glass by 0.6 to 1.2 V, depending on the layer, so only the mean of many is a prediction. A state's shares are as the DFT code divides it among the atoms, and another division would give other shares.", "zero_of_the_shifts": "The blank only adds HfO₂ to HfO₂, which should shift nothing, yet its vacuum step lies 0.26 ± 0.05 V from that of the stack with no layer, for an unknown cause. So the zero of these shifts is unsure by about that much, and those from the blank were mostly more negative than the measured ones.", "threshold_shift_of_all_cells_V": {"mean": 0.13, "standard_error": 0.077, "cells": 128, "mean_from_the_stack_with_no_layer": 0.394}, "r2SCAN": {"vacuum_step_hafnia_less_silica_eV": -0.942, "slab_gap_eV": 4.44, "highest_filled_state_shares": {"O": 0.95, "Si": 0.0, "Hf": 0.05, "Al": 0.0, "B": 0.0}, "lowest_empty_state_shares": {"O": 0.42, "Si": 0.0, "Hf": 0.58, "Al": 0.0, "B": 0.0}, "threshold_shift_V": 0.488, "largest_force_left_eV_per_angstrom": 1.164, "dopants": {"Al": {"effective_coordination_number": 3.93, "oxygen_bond_angstrom": 1.801, "share_of_its_oxygens_on_Si": 0.35, "share_of_its_oxygens_on_Hf": 0.47}, "B": {"effective_coordination_number": 2.96, "oxygen_bond_angstrom": 1.371, "share_of_its_oxygens_on_Si": 0.33, "share_of_its_oxygens_on_Hf": 0.33}}, "Si_O_Si_bridges": 43, "oxygens_on_one_Si": 10, "O_O_bonds": 0}, "structure_from_the_learned_potentials": {"cell_angstrom": [10.5, 10.5, 29.0], "elements": "O O Si Si Si O O O Si O O Si O O Si O Si O Si Si O O O O O Si O Si O O O O Si O Si Si O O Si O O O O Si O O O O O O Si O O Si O O O O O O Si O Si O Si Si O O O Si Si O O O O O O O Hf O O Hf O Hf O Hf Hf O Hf O Hf Hf O O Hf O O O Hf O O O O O O Hf O O Hf O O Hf O O Hf O Hf O Hf O Hf Hf Hf O Hf O Hf O O O Hf O O O O O O O O O Hf O O Hf O O O Al Al Al O O B O Al O O Al O Al O B O O", "tags": "11100011100110011011101000011110000000100010011110101111001111101011100022111121112122111221121122212221122111211111211112212211121212112211111211111111111111111111", "positions_angstrom": [[4.979, 9.101, 10.992], [8.804, 1.081, 11.063], [0.459, 7.98, 9.844], [5.177, 0.056, 6.966], [10.236, 8.836, 7.352], [8.065, 0.122, 8.665], [6.053, 2.767, 14.213], [0.744, 0.908, 10.286], [10.117, 3.559, 13.395], [1.141, 4.42, 7.745], [4.697, 5.555, 5.785], [3.766, 2.942, 11.38], [0.269, 0.59, 12.815], [2.021, 5.082, 5.381], [1.091, 3.98, 6.179], [1.65, 8.613, 10.736], [4.704, 8.834, 12.56], [6.965, 6.523, 6.929], [7.768, 0.182, 10.249], [4.85, 4.835, 9.603], [1.016, 6.584, 9.195], [5.476, 10.496, 8.529], [8.003, 6.896, 9.277], [4.266, 1.364, 6.567], [8.49, 2.088, 6.936], [3.159, 6.142, 5.911], [2.283, 10.496, 5.595], [5.023, 10.469, 10.095], [3.431, 3.948, 12.701], [2.498, 2.696, 10.395], [5.48, 6.017, 10.496], [9.384, 10.019, 6.556], [2.674, 8.983, 6.109], [4.204, 9.258, 6.686], [2.622, 1.268, 6.579], [8.585, 3.684, 6.592], [8.774, 4.814, 7.773], [2.877, 6.382, 7.498], [2.207, 1.242, 9.728], [6.706, 0.15, 6.36], [2.934, 7.616, 5.227], [1.292, 8.655, 6.941], [0.23, 2.397, 14.386], [8.154, 0.487, 7.087], [1.854, 2.555, 6.001], [7.815, 9.148, 10.747], [3.227, 5.01, 9.549], [6.758, 0.696, 19.138], [4.985, 3.465, 10.444], [9.471, 7.399, 7.159], [6.97, 4.07, 14.004], [7.084, 4.106, 6.002], [7.566, 6.838, 11.88], [10.303, 1.409, 11.497], [6.315, 0.773, 10.661], [5.143, 7.288, 12.805], [10.009, 3.853, 5.746], [5.543, 4.683, 8.149], [3.057, 8.9, 12.901], [9.87, 7.523, 10.944], [8.285, 7.623, 10.691], [6.235, 4.839, 12.757], [1.967, 7.893, 12.144], [2.164, 1.002, 8.139], [6.077, 6.231, 11.997], [2.068, 5.464, 8.562], [10.362, 2.991, 11.876], [3.475, 0.37, 10.166], [8.545, 3.792, 13.664], [8.352, 6.4, 7.791], [6.032, 5.204, 6.675], [10.206, 9.215, 8.932], [9.393, 3.239, 22.128], [1.887, 10.1, 21.509], [9.58, 1.609, 20.126], [0.014, 4.987, 19.943], [6.265, 7.939, 15.48], [0.066, 3.059, 18.016], [3.33, 8.5, 21.958], [8.507, 5.358, 17.496], [7.828, 4.175, 20.271], [0.06, 8.54, 17.512], [9.971, 8.583, 23.773], [5.994, 3.669, 21.001], [1.918, 1.505, 23.434], [3.098, 1.463, 21.771], [6.702, 6.404, 16.609], [4.985, 5.606, 20.948], [6.046, 1.797, 17.614], [4.147, 3.282, 21.924], [8.704, 1.32, 21.924], [0.42, 0.086, 19.8], [0.101, 6.439, 17.731], [6.828, 4.656, 22.669], [5.962, 10.411, 20.863], [4.155, 0.553, 16.977], [9.784, 6.933, 21.887], [7.23, 7.646, 23.699], [5.955, 6.52, 22.748], [1.566, 10.038, 18.106], [9.898, 10.074, 21.633], [1.522, 3.455, 21.635], [1.998, 8.551, 23.588], [6.658, 1.862, 21.506], [5.304, 9.862, 13.639], [0.644, 6.826, 23.348], [1.741, 6.715, 21.649], [1.902, 1.553, 20.039], [5.75, 7.322, 19.752], [2.738, 5.012, 19.641], [1.91, 4.93, 23.657], [5.283, 9.564, 15.574], [9.499, 10.18, 18.219], [7.705, 2.702, 17.387], [7.606, 9.594, 18.056], [5.415, 8.536, 18.018], [8.737, 5.143, 21.889], [4.856, 3.168, 16.706], [1.354, 3.39, 19.419], [6.742, 0.141, 16.51], [1.282, 6.614, 19.512], [3.041, 5.076, 21.949], [0.53, 3.288, 23.329], [5.304, 3.132, 19.189], [8.4, 8.443, 22.294], [9.913, 1.323, 23.616], [3.468, 9.431, 18.359], [2.356, 7.432, 17.784], [8.443, 7.967, 17.238], [7.397, 10.236, 22.292], [4.286, 4.531, 18.072], [9.934, 5.114, 23.669], [0.352, 8.369, 19.597], [5.414, 8.291, 21.511], [7.394, 6.751, 21.236], [3.437, 7.947, 19.972], [3.959, 6.666, 23.009], [4.325, 10.424, 22.196], [4.44, 5.97, 16.606], [6.024, 5.777, 18.493], [8.838, 3.686, 18.585], [4.204, 0.113, 19.732], [7.208, 8.855, 19.92], [0.705, 10.173, 23.222], [0.746, 8.188, 15.683], [4.233, 1.698, 12.258], [3.356, 8.685, 15.616], [2.318, 5.195, 13.258], [3.339, 2.142, 16.537], [4.386, 2.547, 13.773], [2.255, 6.109, 14.847], [2.662, 3.216, 17.799], [0.622, 1.105, 14.058], [0.866, 7.978, 13.353], [3.064, 6.979, 16.196], [6.886, 5.063, 15.27], [0.526, 4.948, 13.491], [0.503, 6.653, 14.62], [9.699, 5.992, 15.56], [1.83, 9.142, 14.602], [3.136, 2.264, 14.873], [9.608, 5.94, 16.899], [2.457, 6.394, 12.009], [1.298, 0.267, 14.871]]}, "structure_after_r2SCAN": {"cell_angstrom": [10.5, 10.5, 29.0], "elements": "O O Si Si Si O O O Si O O Si O O Si O Si O Si Si O O O O O Si O Si O O O O Si O Si Si O O Si O O O O Si O O O O O O Si O O Si O O O O O O Si O Si O Si Si O O O Si Si O O O O O O O Hf O O Hf O Hf O Hf Hf O Hf O Hf Hf O O Hf O O O Hf O O O O O O Hf O O Hf O O Hf O O Hf O Hf O Hf O Hf Hf Hf O Hf O Hf O O O Hf O O O O O O O O O Hf O O Hf O O O Al Al Al O O B O Al O O Al O Al O B O O", "tags": "11100011100110011011101000011110000000100010011110101111001111101011100022111121112122111221121122212221122111211111211112212211121212112211111211111111111111111111", "positions_angstrom": [[5.1, 9.05, 11.028], [8.847, 1.104, 11.03], [0.492, 7.974, 9.87], [5.177, 0.056, 6.966], [10.236, 8.836, 7.352], [8.065, 0.122, 8.665], [6.374, 2.561, 14.152], [0.799, 0.836, 10.307], [10.294, 3.504, 13.411], [1.141, 4.42, 7.745], [4.697, 5.555, 5.785], [3.841, 2.836, 11.514], [0.223, 0.516, 12.832], [2.021, 5.082, 5.381], [1.091, 3.98, 6.179], [1.703, 8.512, 10.796], [4.846, 8.752, 12.6], [6.965, 6.523, 6.929], [7.809, 0.174, 10.25], [4.852, 4.771, 9.623], [1.025, 6.577, 9.201], [5.476, 10.496, 8.529], [8.018, 6.904, 9.274], [4.266, 1.364, 6.567], [8.49, 2.088, 6.936], [3.159, 6.142, 5.911], [2.283, 10.496, 5.595], [5.065, 10.41, 10.109], [3.462, 3.701, 12.873], [2.596, 2.569, 10.497], [5.501, 5.935, 10.534], [9.384, 10.019, 6.556], [2.674, 8.983, 6.109], [4.204, 9.258, 6.686], [2.622, 1.268, 6.579], [8.585, 3.684, 6.592], [8.774, 4.814, 7.773], [2.877, 6.382, 7.498], [2.263, 1.169, 9.749], [6.706, 0.15, 6.36], [2.934, 7.616, 5.227], [1.292, 8.655, 6.941], [0.432, 2.335, 14.385], [8.154, 0.487, 7.087], [1.854, 2.555, 6.001], [7.876, 9.147, 10.763], [3.231, 4.936, 9.51], [6.898, 0.01, 19.474], [4.995, 3.434, 10.528], [9.471, 7.399, 7.159], [7.146, 3.966, 14.006], [7.084, 4.106, 6.002], [7.613, 6.791, 11.855], [10.351, 1.363, 11.498], [6.35, 0.748, 10.65], [5.261, 7.198, 12.851], [10.009, 3.853, 5.746], [5.543, 4.683, 8.149], [3.207, 8.838, 12.883], [9.899, 7.518, 10.961], [8.321, 7.615, 10.689], [6.367, 4.756, 12.8], [2.129, 7.791, 12.184], [2.164, 1.002, 8.139], [6.155, 6.133, 12.012], [2.068, 5.464, 8.562], [10.492, 2.935, 11.89], [3.49, 0.218, 10.137], [8.732, 3.765, 13.67], [8.352, 6.4, 7.791], [6.032, 5.204, 6.675], [10.206, 9.215, 8.932], [9.656, 2.578, 22.484], [2.15, 9.439, 21.865], [9.715, 0.846, 20.472], [0.318, 4.419, 20.163], [5.598, 7.611, 15.937], [0.266, 2.368, 18.437], [3.593, 7.839, 22.314], [8.861, 4.836, 17.656], [8.075, 3.613, 20.576], [0.704, 8.177, 17.748], [10.234, 7.922, 24.129], [6.252, 3.006, 21.342], [2.181, 0.844, 23.79], [3.362, 0.802, 22.127], [6.589, 6.035, 16.785], [5.303, 4.984, 21.28], [6.322, 1.269, 18.018], [4.41, 2.621, 22.28], [8.967, 0.66, 22.28], [0.637, -0.53, 20.185], [0.295, 6.148, 17.987], [7.091, 3.995, 23.025], [6.237, 9.753, 21.25], [4.381, -0.012, 17.458], [10.047, 6.272, 22.243], [7.493, 6.986, 24.055], [6.218, 5.859, 23.104], [1.916, 9.662, 18.507], [10.161, 9.414, 21.989], [1.785, 2.794, 21.991], [2.262, 7.89, 23.944], [6.92, 1.207, 21.827], [5.515, 9.711, 13.714], [0.907, 6.165, 23.704], [2.004, 6.054, 22.005], [2.061, 0.967, 20.431], [6.277, 6.62, 20.134], [3.017, 4.452, 19.856], [2.173, 4.27, 24.013], [5.197, 9.503, 15.685], [9.758, 9.394, 18.454], [7.958, 2.186, 17.854], [7.792, 8.984, 18.367], [5.614, 8.02, 18.771], [9.0, 4.482, 22.245], [5.138, 2.608, 16.98], [1.647, 2.78, 19.69], [6.861, -0.388, 16.818], [1.563, 6.116, 19.828], [3.304, 4.415, 22.305], [0.793, 2.627, 23.685], [5.497, 2.603, 19.522], [8.663, 7.782, 22.65], [10.176, 0.662, 23.972], [3.796, 8.966, 18.935], [2.618, 7.18, 17.9], [7.929, 7.284, 17.432], [7.66, 9.576, 22.648], [4.483, 3.982, 18.334], [10.197, 4.453, 24.025], [0.701, 7.844, 19.943], [5.677, 7.63, 21.867], [7.704, 6.094, 21.614], [3.418, 7.427, 20.358], [4.222, 6.006, 23.365], [4.588, 9.763, 22.552], [4.461, 5.465, 16.887], [6.196, 5.19, 18.684], [9.14, 3.313, 18.872], [4.377, -0.237, 20.257], [7.671, 8.224, 20.339], [0.968, 9.512, 23.578], [0.749, 8.008, 15.767], [4.387, 1.497, 12.216], [3.301, 8.555, 15.634], [2.514, 5.107, 13.321], [3.697, 1.519, 16.809], [4.845, 1.84, 13.846], [2.481, 5.964, 14.94], [2.881, 2.592, 17.986], [0.644, 0.993, 14.063], [1.059, 7.82, 13.438], [3.399, 6.795, 16.276], [7.029, 4.879, 15.321], [0.717, 4.872, 13.54], [0.692, 6.456, 14.752], [10.016, 5.674, 15.765], [1.829, 8.997, 14.703], [4.006, 0.991, 15.113], [9.869, 5.572, 17.091], [2.649, 6.293, 12.059], [1.272, 0.127, 14.88]]}, "run_times": ["melt and quench of 2 cells with the learned potential PET-MAD, 64 runs (164 atoms): 2,180 to 7,327 s each on 4 vCPUs (AMD EPYC, Intel Xeon).", "r²SCAN relaxation, 128 runs (164 atoms): 112 to 1,046 s each on 16 vCPUs (AMD EPYC, Intel Xeon).", "HSE06 single point, 4 runs (164 atoms): 366 to 703 s each on 16 vCPUs (AMD EPYC)."]}